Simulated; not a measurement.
{"formula": "Cr2Co3Ni3", "space_group": "Pmmm", "property": "plasma frequency and Fermi velocity", "method": {"name": "r²SCAN", "program": "The DFT code and BoltzTraP2 26.3.1", "known_error": "In our tests on 28 metals, its plasma frequencies missed the measured ones by 13% in the median and were mostly too high, most of all in the magnets Fe and FeSn, at 1.7 and 2.6 times the measured."}, "notes": ["BoltzTraP2 interpolated the bands from 950 irreducible k-points. The sums over the Fermi surface are at 300 K, without spin–orbit coupling. The plasma frequency is Drude's, unscreened. All electrons are taken to have one mean free path λ, which isn't calculated. Correlations that make electrons heavier are left out.", "These are the figures of the magnetic order that is given, and can change much with that order.", "The remaining notes are on the crystal's structure and ground state.", "r²SCAN puts the magnetic metals Cr, Fe and Co too low in energy beside many of their compounds, so one that has been made can seem unstable, most of all where that element is among its competing phases.", "r²SCAN can give a metal moments that are too large, or that the real one lacks, and can choose the wrong order."], "values": {"plasma_frequency_eV": 3.77, "rms_fermi_velocity_1e5_m_per_s": 2.72, "resistivity_times_mean_free_path_1e-16_ohm_m2": 11.4, "lowest_plasma_frequency_eV": 3.48, "highest_plasma_frequency_eV": 4.02, "resistivity_times_mean_free_path_along_best_axis_1e-16_ohm_m2": 9.53, "resistivity_times_mean_free_path_along_worst_axis_1e-16_ohm_m2": 13.9, "spin_polarisation_of_current_percent": 36}, "structure": {"cell": {"a": 3.51, "b": 3.528, "c": 7.146}, "sites": [["Cr", "2q", 0, 0, 0.253], ["Co", "1b", 0.5, 0, 0], ["Co", "1d", 0.5, 0, 0.5], ["Co", "1e", 0, 0.5, 0], ["Ni", "1g", 0, 0.5, 0.5], ["Ni", "2t", 0.5, 0.5, 0.2494]], "relaxed_in": "r²SCAN", "starting_structure": "a calculated one from the Alexandria database"}, "ground_state": {"method": "r²SCAN", "program": "dft", "energy_above_hull_meV_per_atom": 114, "magnetic_order": "ferrimagnetic"}, "notes_on_the_results": {"notes": ["The plasma frequency is 4.02 eV along b, 3.79 along a and 3.48 along c, with a root mean square of 3.77.", "The resistivity times λ is 9.53 × 10⁻¹⁶ Ω m² along b, 11.5 along a and 13.9 along c, with a harmonic mean of 11.4.", "The mean plasma frequency is 3.10 eV for the majority spin and 2.14 eV for the minority spin, which add in squares. In these sums the two spins have 0.78 and 0.03 states per eV and atom, with root-mean-square velocities of 2.29 and 7.94 × 10⁵ m/s. With one relaxation time, the current's spin polarisation is 36%, in favour of the majority spin."]}, "run_times": {"this_property": ["r²SCAN single point with band energies, 6 runs (8 atoms, 968 k-points, spin-polarised): from 19 s (bands at 150 k-points) to 33 s (bands at 320 k-points) on 16 vCPUs (AMD EPYC), summing to 2.4 min.", "BoltzTraP2, band interpolation and Boltzmann transport, 3 runs (8 atoms, 16 bands): from 22 s (392 irreducible k-points) to 24 s (150 irreducible k-points) on 4 vCPUs (AMD EPYC), summing to 68 s.", "Together these used 43 vCPU-minutes."]}}